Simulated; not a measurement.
{"formula": "Ba3Sr4O7", "space_group": "Immm", "property": "point defect", "of": {"defect": "Cl on O's site", "site": ["O", "4j", 0.5, 0, 0.3597]}, "method": {"name": "r²SCAN supercell at one k-point, searched from several starting structures in PBEsol, relaxed in VASP, given its energies by single points in our DFT code, corrected for its size, and set against HSE06's band edges", "program": "VASP 6.6.1 for the supercells' structures, with our DFT code for their energies, our DFT code for the band edges and the permittivity, and pydefect 0.10.1 for the correction", "known_error": "Twenty donors' levels were 0.15 eV from measured ones on average, but the seven deeper than 0.1 eV were 0.4 off and the worst 1.4; formation energies were 0.5 eV off for Schottky and Frenkel pairs, nearly all in halides, and a like calculation of neutral oxygen vacancies was 0.8 eV off. All those tests but the oxygen vacancies' had VASP's energies for the supercells, and not our DFT code's. The cells weren't relaxed again in our DFT code, which would usually change the energies only slightly."}, "notes": ["The remaining notes are on the crystal's structure and ground state.", "The gap in r²SCAN is typically 20 to 30% too narrow, by our tests."], "caution": "Some of these results are doubtful; see the notes after them.", "values": {"host_band_gap_eV": 3.86, "stable_charges": [1, 0], "further_charges_may_be_stable": true, "transition_levels": [{"charges": "+1/0", "above_valence_band_eV": 3.85, "below_conduction_band_eV": 0.0, "kind": "shallow donor"}], "formation_energy_with_fermi_level_at_valence_band_top_eV": {"+1": -2.08, "0": 1.77}, "formation_energy_with_fermi_level_in_mid_gap_eV": -0.15, "growth_for_these_energies": {"favours_the_defect": "most", "chemical_potentials_from_elements_at_0_K_eV": {"Cl": -4.55, "O": -5.46}, "in_equilibrium_with": ["the phases into which the crystal would decompose, in its place", "solid BaO from the Materials Project", "solid Ba₂O from our own calculations", "solid Ba₂OCl₂ (structure by analogy)"]}}, "structure": {"cell": {"a": 3.763, "b": 5.336, "c": 26.466}, "sites": [["Ba", "2a", 0, 0, 0], ["Ba", "4i", 0, 0, 0.1451], ["Sr", "4i", 0, 0, 0.2852], ["Sr", "4i", 0, 0, 0.4282], ["O", "2d", 0.5, 0, 0.5], ["O", "4j", 0.5, 0, 0.0735], ["O", "4j", 0.5, 0, 0.2221], ["O", "4j", 0.5, 0, 0.3597]], "relaxed_in": "r²SCAN", "starting_structure": "a calculated one from the Materials Project"}, "ground_state": {"method": "r²SCAN", "program": "our DFT code", "energy_above_hull_meV_per_atom": 36, "magnetic_order": "none"}, "notes_on_the_results": {"notes": ["Charges from +1 to −1 were calculated, in a supercell of 84 atoms whose images lie 11.3 Å apart. There, at one mean-value k-point, away from Γ, VASP relaxed twelve defect structures with PBEsol, and then, with r²SCAN, the best at each charge that the defect held. A relaxation stops, often at its first step in the second functional, once it is predicted to gain under 4 meV more in the first or 8 meV in the second, and that gain is counted. One that runs out of steps may have up to 50 meV left. The size correction (after Kumagai and Oba) uses a static permittivity of 28 to 43 by axis. Of three sites it is on the one that is lowest at a charge of +1, by 0.05 and 0.09 eV in PBEsol. Its other charges were started only there, and on another site its levels may differ. Of the four sites that O has, only three were calculated.", "Aligned by the mean electrostatic potential, HSE06's valence-band top lies 0.75 eV below r²SCAN's, and its conduction-band bottom 0.33 eV above r²SCAN's, whose gap is 2.78 eV with the supercell's settings. Unless it is said below, a deep level stays put while those edges move, so its depth changes by that edge's shift.", "The formation energies and levels are from single points in our DFT code with r²SCAN, at the same k-point, on the structures that VASP relaxed: the perfect cell's and the defect's at a charge of +1. The elements' energies are our DFT code's too, as the chemical potentials are. The structures, the spins, the orbitals that decide which states count and the band masses are VASP's. So are r²SCAN's own gap and band edges above.", "The level (+1/0) is shallow: no deeper state of its electron was found by a search that began in PBEsol, and a hydrogen-like model with a calculated band mass of 0.5 free-electron masses binds it by under 0.01 eV.", "At a charge of +1, it has 4 Sr at 2.85 to 2.90 Å and 2 Ba at 2.94 Å, where O had 4 Sr at 2.61 to 2.73 Å and 2 Ba at 2.67 Å.", "These energies put the crystal 36 meV per atom above its competing phases of other formulas, so it is taken as level with them, which narrows the chemical potentials' range or fixes them.", "At a charge of −1 the extra electrons spread widely from each of the search's usual starting structures that settled in PBEsol, whose conduction band lies too low. So four distorted starting structures were relaxed again at a k-point where that band lies 0.54 eV higher. None gave a settled structure with those electrons localised in the gap. A DX centre isn't ruled out.", "Cl₂ and O₂ are taken as no richer than at 1000 K and 1 bar, and all else is at 0 K. With the Fermi level less than 2.08 eV above the valence-band top its energy is below zero, so it would form until it had pushed the Fermi level back.", "Only the nearest neighbours are listed, so longer bonds may be left out. HSE06 often makes so wide a gap too narrow, by a few tenths of an eV or, in the widest, by over 2 eV, so levels may lie further from one edge or both than is given, and one just inside the true gap may be missed. The edges' error also passes into the formation energies of charged states, and of those with a shallow or localised carrier."]}, "run_times": {"this_property": ["Our DFT code, r²SCAN single point, 3 runs: from 7 s (14 atoms, 48 k-points) to 63 s (84 atoms, 1 k-point, charged cell) on 4 vCPUs (Intel Xeon), summing to 1.9 min.", "Our DFT code, HSE06 single point with band energies (14 atoms, 49 k-points, bands at 3 k-points): 86 s on 16 vCPUs (AMD EPYC).", "Our DFT code, r²SCAN single point with band energies (14 atoms, 120 k-points, bands at 4 k-points): 12 s on 4 vCPUs (Intel Xeon 6975P-C).", "Our DFT code, r²SCAN DFPT Γ-point phonons, permittivity and Born charges with their ground state (14 atoms, 49 k-points, further k-points of its own for the field's response): 91 s on 4 vCPUs (Intel Xeon 6975P-C).", "pydefect, finite-size charge corrections, 11 runs: 2 to 3 s each on 4 vCPUs, summing to 23 s.", "Its runs, timed or not, include those on the perfect crystal, and any on an element, but not those behind its hull of competing phases."]}}